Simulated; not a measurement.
{"formula": "BaHfCuAs3", "space_group": "Cmcm", "property": "electric field gradients and quadrupole couplings", "method": {"name": "r²SCAN", "program": "dft", "known_error": "In our tests on 74 crystals, 83 quadrupole couplings of various elements lay typically 10% from the measured ones, and within 25% four times in five, though small ones can be far off."}, "notes": ["The gradients are for atoms at rest. Vzz is the tensor's principal value of largest size. A coupling is the size of eQVzz/h, for the isotope's tabulated quadrupole moment Q (Stone, IAEA, INDC(NDS)-0833, 2021). A site's number counts its element's sites in the structure's order.", "Spin–orbit coupling is left out, which can move the gradients at and beside Hf. In our tests it moved some heavy elements' by next to nothing, and Bi's in Bi₂Se₃ by over half."], "caution": "Some of these results are doubtful; see the notes after them.", "values": {"sites": {"Ba": {"Vzz_1e21_V_per_m2": 11.2, "asymmetry": 0.25, "isotope": "137Ba", "quadrupole_coupling_size_MHz": 63.8, "highest_NQR_line_MHz": 32.2}, "Hf": {"Vzz_1e21_V_per_m2": -13.8, "asymmetry": 0.58, "isotope": "177Hf", "quadrupole_coupling_size_MHz": 1122, "highest_NQR_line_MHz": 232}, "Cu": {"Vzz_1e21_V_per_m2": 3.95, "asymmetry": 0.37, "Vzz_axis": "along c", "isotope": "63Cu", "quadrupole_coupling_size_MHz": 21.0, "highest_NQR_line_MHz": 10.8}, "As1": {"Vzz_1e21_V_per_m2": 10.1, "asymmetry": 0.43, "isotope": "75As", "quadrupole_coupling_size_MHz": 75.8, "highest_NQR_line_MHz": 39.0}, "As2": {"Vzz_1e21_V_per_m2": 27.0, "asymmetry": 0.15, "isotope": "75As", "quadrupole_coupling_size_MHz": 203, "highest_NQR_line_MHz": 102}}}, "structure": {"cell": {"a": 4.142, "b": 15.726, "c": 8.859}, "sites": [["Ba", "4c", 0, 0.2475, 0.25], ["Hf", "4a", 0, 0, 0], ["Cu", "4c", 0, 0.4791, 0.25], ["As", "4c", 0, 0.9019, 0.25], ["As", "8f", 0, 0.3918, 0.598]], "relaxed_in": "r²SCAN", "starting_structure": "a calculated one from the Alexandria database"}, "ground_state": {"method": "r²SCAN", "program": "dft", "energy_above_hull_meV_per_atom": 20, "magnetic_order": "none"}, "notes_on_the_results": {"notes": ["By Löwdin's projections, Cu's d orbitals hold 9.68 electrons, and dxy + dx²−y² − (dxz + dyz)/2 − dz² is +0.01, with z along the axis of Vzz. These counts move charge from anions to cations, so they compare only between sites with like neighbours, and to about 0.03 electron. A positive imbalance makes Vzz more positive, but uneven p orbitals, which aren't counted, often outweigh it.", "At Ba, Hf, As1 and As2, a coarser mesh of k-points may change the gradient by up to a quarter, or by 0.04 × 10²¹ V/m² where it is small."]}, "run_times": {"this_property": ["r²SCAN single point with electric field gradients (12 atoms, 640 k-points): 23 s on 16 vCPUs (AMD EPYC).", "r²SCAN single point with electric field gradients (12 atoms, 288 k-points): 75 s on 4 vCPUs (Intel Xeon).", "r²SCAN single point (12 atoms, 288 k-points): 1.7 min on 4 vCPUs (Intel Xeon).", "Together these used 18 vCPU-minutes."]}}